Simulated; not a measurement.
{"formula": "HoRh2Si2", "space_group": "I4/mmm", "property": "surface energy and work function", "of": {"face": "(0 0 1)", "terminations": ["Ho, with Si at 1.21 Å beneath it as cut", "Si, with 2 Rh at 1.27 Å beneath it as cut"]}, "method": {"name": "r²SCAN on a slab", "program": "our DFT code", "known_error": "In our r²SCAN tests, work functions were 0.2 eV too low on average and up to 0.7 (37 faces of 16 crystals), and five elements' mean surface energies within 21% of measurement; compounds' are untested."}, "notes": ["The surface stress is rough: in our test on one face of a metal, it went from 0.8 to 1.9 N/m with the mesh and the thickness.", "The cut breaks 24.7 Ho–Rh (3.19 Å), 24.7 Ho–Si (3.09 Å) and 6.2 Si–Si (2.42 Å) bonds per nm², for the two new faces together.", "The slab's two sides differ, so its energy and stress are their means, and any pair of numbers is in the order of the terminations.", "The slab is bare and stoichiometric. A learned potential (PET-OMat) chose its cut and starting positions, from which r²SCAN relaxed it, with its middle held. A reconstruction may have been missed, and no other thickness was tried.", "The remaining notes are on the crystal's structure and ground state.", "Ho is calculated as trivalent, with its 4f electrons held in the core, so their moment and levels are left out. Its PAW file is pslibrary's, regenerated with an added f projector that was set by agreement with VASP."], "values": {"mean_surface_energy_J_per_m2": 1.71, "work_function_eV": [2.81, 4.67], "mean_tensile_surface_stress_averaged_over_directions_N_per_m": -0.1, "outer_atoms_move_out_from_slab_middle_A": [{"Ho": -0.31}, {"Si": -0.16}]}, "structure": {"cell": {"a": 4.028, "c": 9.914}, "sites": [["Ho", "2a", 0, 0, 0], ["Rh", "4d", 0, 0.5, 0.25], ["Si", "4e", 0, 0, 0.3782]], "relaxed_in": "r²SCAN", "starting_structure": "a measured one from the Crystallography Open Database", "slab": {"atoms": 15, "thickness_A": 14.9, "surface_cell": {"a": 4.03, "b": 4.03, "gamma": 90.0}}}, "ground_state": {"method": "r²SCAN", "program": "our DFT code", "energy_above_hull_meV_per_atom": 0, "magnetic_order_without_4f_moments": "none"}, "notes_on_the_results": {"notes": ["Another cut of this face gives 1.78 J/m²."]}, "run_times": {"this_property": ["The learned potential PET-OMat, first guess at the structure, which DFT may not use (5 atoms): 10 s on 4 vCPUs (Intel Xeon).", "The learned potential PET-OMat, screening and relaxations of candidate slabs, 3 runs (at most 112 atoms): from 25 s (1 face) to 91 s (13 faces) on 16 vCPUs (AMD EPYC), summing to 2.5 min.", "Our DFT code, r²SCAN relaxation in a fixed cell, 2 runs (cell with vacuum, 5 steps): 46 s (15 atoms, 81 k-points) and 1.8 min (30 atoms, 45 k-points) on 4 vCPUs.", "Our DFT code, r²SCAN relaxation in a fixed cell, 3 runs (cell with vacuum): from 36 s (30 atoms, 45 k-points, 5 steps) to 85 s (40 atoms, 36 k-points, 6 steps) on 16 vCPUs (Intel Xeon), summing to 2.9 min.", "Our DFT code, r²SCAN single point, 5 runs: from 16 s (5 atoms, 14×14×14 k-mesh) to 2.4 min (30 atoms, 98 k-points, cell with vacuum) on 4 vCPUs, summing to 5.1 min.", "Our DFT code, r²SCAN single point, 5 runs: from 28 s (10 atoms, 1,372 k-points) to 2.4 min (40 atoms, 84 k-points, cell with vacuum) on 16 vCPUs (Intel Xeon), summing to 5.2 min.", "Together these used 3.4 vCPU-hours.", "These runs were for 5 cuts of its faces together."]}}